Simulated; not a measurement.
{"formula": "Fe3Ni2Ir", "space_group": "Cmmm", "property": "Bader charges", "method": {"name": "r²SCAN, with Bader's analysis of the density", "program": "our DFT code", "known_error": "In our tests on over 100 crystals, our DFT code's and VASP's mean charges of an element differed by 0.01 e in the median, and by about 0.3 e at most, in perchlorates, where our DFT code's match a calculation with all the electrons."}, "notes": ["Sites are numbered by element in the order of the structure's list, and are given only where an element's atoms differ by 0.05 e or more.", "A Bader charge is not an oxidation state: in a salt it's usually smaller, and in an alloy it also counts how the atoms share the space.", "Our own script averages the atoms' charges, and gives any maximum of the density on a bond between two like atoms of a non-metal or metalloid to those atoms.", "Electrons between the atoms, as in an electride, count as an atom's unless the density has a maximum there.", "The values leave out spin–orbit coupling.", "The remaining notes are on the crystal's structure and ground state.", "r²SCAN puts the magnetic metals Cr, Fe and Co too low in energy beside many of their compounds, so one that has been made can seem unstable, most of all where that element is among its competing phases.", "r²SCAN can give a metal moments that are too large, or that the real one lacks, and can choose the wrong order."], "values": {"mean_charges_e": {"Fe": 0.45, "Ni": -0.27, "Ir": -0.82}, "charges_of_unlike_sites_e": {"Ni1": -0.34, "Ni2": -0.08, "Ni3": -0.33}, "mean_basin_volumes_Å3": {"Fe": 10.4, "Ni": 11.7, "Ir": 16.9}}, "structure": {"cell": {"a": 3.651, "b": 10.927, "c": 7.156}, "sites": [["Fe", "4k", 0, 0, 0.2397], ["Fe", "8n", 0, 0.335, 0.2396], ["Ni", "2b", 0.5, 0, 0], ["Ni", "2c", 0.5, 0, 0.5], ["Ni", "4i", 0, 0.167, 0], ["Ir", "4j", 0, 0.1601, 0.5]], "relaxed_in": "r²SCAN", "starting_structure": "a calculated one from the Alexandria database"}, "ground_state": {"method": "r²SCAN", "program": "our DFT code", "energy_above_hull_meV_per_atom": 73, "magnetic_order": "antiferromagnetic"}, "run_times": {"this_property": ["Our DFT code, r²SCAN single point with Bader charges (24 atoms, 300 k-points, spin-polarised): 94 s on 16 vCPUs (AMD EPYC)."]}}